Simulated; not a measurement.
{"formula": "Sr3LaTi2O8", "space_group": "P1", "property": "effective masses", "method": {"name": "r²SCAN+U without spin–orbit coupling or phonons, as the bare bands' conductivity masses, averaged over each edge's carriers at 300 K", "program": "The DFT code and BoltzTraP2 26.3.1", "known_error": "We have no test on magnets, whose masses depend strongly on the functional and the U."}, "notes": ["A carrier's mass is the harmonic mean over directions.", "The distance to the next band is the least at one k-point, among the states within 0.1 eV of the edge.", "The moments are held in their order, which a real crystal may have lost at 300 K. Another order, even of nearly the same energy, can halve or double a heavy mass.", "Values are capped at 50 mₑ. A heavier mass is only rough, and the interpolation's noise can make it far too light.", "These masses can depend strongly on the U, and with the same U two codes differed by a quarter in one of our tests. Real carriers in such a crystal may hop as small polarons, which are left out.", "The remaining notes are on the crystal's structure and ground state.", "r²SCAN+U can choose the wrong magnetic order, or give one to a crystal that really has none.", "A U can give moments to a compound with one d electron that really has none, as it does the metal SrVO₃, and VO₂, whose ions really pair.", "With a U, an order of the d orbitals can distort a crystal far more than it really does."], "caution": "Some of these results are doubtful; see the notes after them.", "structure": {"cell": {"a": 5.575, "b": 5.592, "c": 6.798, "alpha": 89.96, "beta": 66.18, "gamma": 89.89}, "sites": [["Sr", "1a", 0, 0, 0], ["Sr", "1a", 0.2104, 0.5016, 0.5741], ["Sr", "1a", 0.4942, 0.4907, 0.0041], ["La", "1a", 0.7033, 0.9796, 0.5695], ["Ti", "1a", 0.3537, 0.9958, 0.2869], ["Ti", "1a", 0.8576, 0.4946, 0.2794], ["O", "1a", 0.0172, 0.4753, 0.9701], ["O", "1a", 0.0814, 0.2447, 0.3126], ["O", "1a", 0.1011, 0.7434, 0.2826], ["O", "1a", 0.2032, 0.9764, 0.611], ["O", "1a", 0.5195, 0.0166, 0.9518], ["O", "1a", 0.6016, 0.2498, 0.3038], ["O", "1a", 0.6162, 0.7451, 0.2742], ["O", "1a", 0.6856, 0.5388, 0.6147]], "relaxed_in": "r²SCAN+U (U = 1.4 eV on Ti)", "starting_structure": "a guess, made by putting other elements into another crystal's structure, and relaxing or resizing it with learned potentials"}, "values": {"electron_mass_mₑ": 2.1, "electron_masses_by_direction_mₑ": {"at 7° from the normal to the ab plane": 1.3, "at 5° from a": 2.1, "at 5° from the normal to the ac plane": 4.4}, "electron_density_of_states_mass_mₑ": 3.1, "effective_density_of_conduction_states_at_300_K_per_cm3": 1.4e+20, "distance_to_the_next_conduction_band_of_its_spin_eV": 0.05, "hole_mass_mₑ": 2.1, "hole_masses_by_direction_mₑ": {"at 9° from [110]": 1.3, "at 10° from [1−10]": 1.6, "normal to the ab plane": "over 50"}, "hole_density_of_states_mass_mₑ": 3.7, "effective_density_of_valence_states_at_300_K_per_cm3": 1.8e+20, "distance_to_the_next_valence_band_of_its_spin_eV": "over 3"}, "ground_state": {"method": "r²SCAN+U", "program": "dft", "energy_above_hull_meV_per_atom": 1, "magnetic_order": "antiferromagnetic"}, "notes_on_the_results": {"notes": ["Holes: 1.28 mₑ at 9° from [110], 1.60 at 10° from [1−10] and 130 normal to the ab plane, with a harmonic mean of 2.12. Their density-of-states mass, with all bands and valleys, is 3.74 mₑ. At the edge's own wavevector, the next band of its spin lies 3.36 eV lower. Among the states within 0.1 eV of the edge, that vertical distance falls to about 3.18 eV.", "The gap of these bands, 0.67 eV, is well under HSE06's, 1.33, but HSE06 can overstate the gaps of such compounds, so either may be the nearer.", "The magnetic cell is twice as large as the crystal's primitive cell. That folds the bands, so the next band can be the same one, brought from another wavevector.", "The remaining notes are on the crystal's structure and ground state.", "The crystal's relaxation began in space group Amm2 with 14 atoms in the primitive cell, and didn't keep that symmetry.", "The lowest calculated mixture of competing phases rests on the fitted energy of Ti, with which that metal's compounds are usually off by 0.1 eV for each of its atoms, and seldom by over 0.3. Alloys and other metal-rich compounds of Ti are left out in r²SCAN+U, and one of them might lower the mixture.", "Against the structure on which the magnetic orders were first compared, the lowest one's relaxation strains the crystal by up to 1.1%."]}, "run_times": {"this_property": ["r²SCAN+U single point with band energies, 6 runs (28 atoms, 120 k-points, spin-polarised): from 42 s (bands at 1 k-point) to 3.9 min (bands at 267 k-points) on 16 vCPUs (AMD EPYC), summing to 16 min.", "BoltzTraP2, band interpolation and Boltzmann transport (28 atoms, 12 bands, 606 irreducible k-points): 10 s on 4 vCPUs (AMD EPYC).", "Together these used 4.4 vCPU-hours."]}}